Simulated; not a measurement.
{"material": "amorphous Zr₀.₈Si₀.₂O₂ on monolayer WS₂", "family": "amorphous insulators on monolayer channels", "design": {"channel": "WS2", "host": "Zr", "guest": "Si", "share": 0.2, "nitrogen": 0}, "what": "one periodic stack of amorphous Zr₀.₈Si₀.₂O₂ and monolayer WS₂, with two interfaces", "formula": "W12Zr32H8O84S24Si8", "method": "A stack is periodic, with one perfect trigonal prismatic sheet of 12 formula units between the two faces of a film of the insulator. The film was melted and quenched alone by the learned potential PET-MAD, with every mass set to 25 u, and four hydrogens on each face, which extra anions balance (two H₂O in an oxide). Restraints kept it within 21 Å, the anions apart, and each hydrogen on an anion near its face. That potential, with D3's dispersion, laid the sheet on the film and set the stack's height. Then r²SCAN+rVV10 relaxed its atoms for up to about eight steps at Γ, and r²SCAN at one other k-point lined up the sheet and the film's middle by the potentials at their atoms. The insulator's edges are medians over 6 cells of the glass alone, which PET-MAD quenched and r²SCAN relaxed. They are from PBE0 with 1/ε∞ of exact exchange, in one snapshot of PET-MAD's zero-point and 300 K vibrations. The sheet is cut from the 2H crystal, as r²SCAN+rVV10 relaxes that. Its edges are the free sheet's in HSE06, each moved as spin–orbit coupling moves r²SCAN's. The code is our DFT code, but for the crystal, the spin–orbit shifts and the glass's ε∞, which are VASP's.", "check_against_measurements": {"summary": "This method failed its check, against 20 barriers for holes by photoemission on MoS₂ and WS₂ of one or more layers. A change of insulator was 1.31 eV off (root mean square), where 0.5 was allowed and predicting no change gives 1.28. The values were 1.0 eV off, and the worst, one each of TiO₂ and ZnO, 2.5 eV. Three changes of channel on silica were 0.95 eV off, against 0.57. Six conduction edges by internal photoemission were from 0.4 eV too low to 1.4 eV too high. These figures are from before hydrogen was tethered to the anions in the melt. The channel's gap, which the barrier for electrons subtracts, is unchecked, as are the density, the permittivity and the bonds.", "properties": {}}, "caveats": ["The barriers rest on the dipoles of the film's faces, which the potential and the assumed amount of hydrogen set, and the standard errors leave that out. The potential feels no long-range field, and nothing keeps a film unpolarised. So a stack's barriers are for the film's middle, between faces whose own can differ by 2 eV. An insulator that is grown on a sheet may meet it quite differently, and its screening of the sheet's gap isn't included.", "A stack has a gap if r²SCAN gives it over 0.3 eV at its one k-point. The others are averaged in, and the mean is unsound if they are the majority.", "By our own rule, a cell is partly crystallised if its cations' strongest Bragg peak is over half a perfect crystal's. Glassy ones have 0.15 to 0.4 of it, and some lie between.", "The hybrid's gaps of these glasses can miss those of real films by about 2 eV either way. Silica's is 9.9 eV against a measured 8.9 (Afanas'ev and Stesmans, 2000).", "The quick quench leaves defects in some films, such as molecules of water, or silicon with under four anions."], "against_photoemission": "This very pair wasn't compared. In the check's ZrO₂ on monolayer WS₂, the barrier for holes is 0.57 eV below one group's measured value. This design may miss by another amount.", "this_stack": {"electron_barrier_ev": 1.529, "hole_barrier_ev": 2.482, "r2scan_gap_at_one_k_point_ev": 2.496}, "mean_of_all_stacks": {"electron_barrier_ev": 1.439, "hole_barrier_ev": 2.573, "percent_with_a_gap": 100.0}, "partly_crystallised": false, "strongest_bragg_peak_of_the_cations": 0.271, "closest_pair_across_without_hydrogen": {"atoms": "S–O", "angstrom": 2.9}, "hydrogens_on_no_anion": 0, "quench_ps": 14.4, "structure_from_learned_potential": {"lattice_angstrom": [[10.97, 0.0, 0.0], [-5.485, 9.5, 0.0], [0.0, 0.0, 26.621]], "sites_fractional": [["W", 0.1688, 0.677, 0.0623], ["S", 0.8354, 0.3432, 0.0039], ["S", 0.8352, 0.3436, 0.1209], ["W", 0.3353, 0.0104, 0.0619], ["S", 0.002, 0.6758, 0.0036], ["S", 0.0013, 0.6767, 0.1206], ["W", 0.1687, 0.1769, 0.0619], ["S", 0.8358, 0.8433, 0.0031], ["S", 0.8345, 0.8427, 0.1201], ["W", 0.3349, 0.5088, 0.0619], ["S", 0.0027, 0.178, 0.0032], ["S", 0.0018, 0.1764, 0.1208], ["W", 0.5021, 0.8453, 0.061], ["S", 0.1697, 0.5106, 0.0044], ["S", 0.1691, 0.5105, 0.121], ["W", 0.5017, 0.3432, 0.0619], ["S", 0.1684, 0.0099, 0.0032], ["S", 0.168, 0.0099, 0.1206], ["W", 0.6688, 0.6762, 0.0613], ["S", 0.3351, 0.3432, 0.0031], ["S", 0.3355, 0.3438, 0.1208], ["W", 0.8356, 0.0105, 0.0616], ["S", 0.5014, 0.6761, 0.0029], ["S", 0.5013, 0.6785, 0.1183], ["W", 0.6684, 0.1764, 0.0621], ["S", 0.3337, 0.8431, 0.003], ["S", 0.3358, 0.844, 0.1204], ["W", 0.8348, 0.5096, 0.062], ["S", 0.5022, 0.1767, 0.0033], ["S", 0.5019, 0.177, 0.1208], ["W", 0.0022, 0.8433, 0.0619], ["S", 0.6689, 0.5094, 0.003], ["S", 0.6686, 0.5109, 0.1203], ["W", 0.002, 0.3429, 0.0625], ["S", 0.6697, 0.0115, 0.0028], ["S", 0.6687, 0.0096, 0.1203], ["Zr", 0.6389, 0.0103, 0.3068], ["Zr", 0.379, 0.4406, 0.4794], ["Zr", 0.3873, 0.5354, 0.7686], ["Zr", 0.5598, 0.0099, 0.5373], ["O", 0.1327, 0.627, 0.2718], ["O", 0.9027, 0.924, 0.5932], ["O", 0.9579, 0.3829, 0.7964], ["O", 0.8698, 0.4899, 0.3207], ["Zr", 0.8341, 0.2416, 0.6245], ["Si", 0.0082, 0.4051, 0.7389], ["Si", 0.678, 0.4027, 0.6776], ["O", 0.7858, 0.1936, 0.2832], ["O", 0.2888, 0.286, 0.7717], ["Zr", 0.9523, 0.951, 0.3132], ["O", 0.666, 0.3415, 0.4932], ["O", 0.2257, 0.8038, 0.3507], ["O", 0.9928, 0.1964, 0.4555], ["Zr", 0.0104, 0.6124, 0.6472], ["Zr", 0.4414, 0.4526, 0.6241], ["O", 0.7729, 0.0429, 0.6581], ["O", 0.5309, 0.3824, 0.3937], ["O", 0.5313, 0.628, 0.4714], ["O", 0.1685, 0.236, 0.8633], ["Zr", 0.1412, 0.3814, 0.5717], ["O", 0.6908, 0.7071, 0.3818], ["O", 0.9454, 0.2011, 0.5703], ["O", 0.1647, 0.8378, 0.492], ["O", 0.4993, 0.7982, 0.2827], ["O", 0.4927, 0.7949, 0.6519], ["O", 0.7808, 0.9069, 0.4586], ["Zr", 0.1751, 0.2748, 0.7044], ["O", 0.0236, 0.142, 0.7748], ["O", 0.9122, 0.7941, 0.5051], ["O", 0.2495, 0.0576, 0.6056], ["O", 0.9465, 0.2647, 0.7015], ["Zr", 0.2898, 0.8197, 0.4339], ["O", 0.2619, 0.3782, 0.4109], ["Zr", 0.3913, 0.3682, 0.3385], ["O", 0.7415, 0.1038, 0.4955], ["O", 0.6106, 0.6354, 0.6136], ["O", 0.5918, 0.49, 0.3066], ["O", 0.112, 0.6977, 0.8348], ["O", 0.3666, 0.3491, 0.5513], ["O", 0.7624, 0.8179, 0.7047], ["Zr", 0.1389, 0.1516, 0.4293], ["O", 0.0584, 0.1262, 0.2759], ["O", 0.3934, 0.5414, 0.3117], ["O", 0.1407, 0.4982, 0.3511], ["O", 0.418, 0.9507, 0.7105], ["Zr", 0.3045, 0.6711, 0.3169], ["O", 0.4716, 0.0354, 0.3015], ["O", 0.2471, 0.1641, 0.3651], ["Zr", 0.8758, 0.0203, 0.5223], ["O", 0.2861, 0.5213, 0.8339], ["O", 0.4402, 0.094, 0.5097], ["O", 0.0989, 0.0759, 0.5078], ["O", 0.7832, 0.5575, 0.4382], ["O", 0.6133, 0.6543, 0.216], ["Si", 0.739, 0.6806, 0.7403], ["O", 0.9442, 0.8127, 0.8902], ["O", 0.5376, 0.3493, 0.6448], ["O", 0.9554, 0.7195, 0.3785], ["O", 0.3319, 0.573, 0.592], ["O", 0.0005, 0.5333, 0.715], ["O", 0.4701, 0.1074, 0.8135], ["O", 0.0217, 0.4373, 0.909], ["Zr", 0.5646, 0.1004, 0.7539], ["Zr", 0.1043, 0.5162, 0.8442], ["Zr", 0.5176, 0.2193, 0.4402], ["O", 0.0448, 0.7571, 0.5848], ["O", 0.3858, 0.8386, 0.5683], ["O", 0.3852, 0.4542, 0.6965], ["O", 0.7628, 0.9124, 0.291], ["Zr", 0.8533, 0.0358, 0.7261], ["Zr", 0.3077, 0.0257, 0.3318], ["O", 0.2502, 0.7132, 0.6554], ["Zr", 0.0313, 0.7086, 0.3095], ["O", 0.896, 0.3827, 0.4482], ["O", 0.1717, 0.4415, 0.7386], ["O", 0.0473, 0.0663, 0.6857], ["Zr", 0.5755, 0.7936, 0.4265], ["O", 0.8426, 0.7252, 0.2958], ["O", 0.1549, 0.6211, 0.4418], ["Zr", 0.7949, 0.158, 0.4217], ["O", 0.3629, 0.0273, 0.4072], ["Si", 0.8207, 0.4617, 0.4756], ["O", 0.6757, 0.908, 0.5593], ["Si", 0.3853, 0.7957, 0.6975], ["O", 0.6548, 0.1533, 0.5925], ["Si", 0.0204, 0.7412, 0.524], ["Si", 0.3619, 0.7253, 0.6087], ["O", 0.6732, 0.9792, 0.3794], ["Zr", 0.0268, 0.817, 0.827], ["Zr", 0.9611, 0.3689, 0.3039], ["Zr", 0.7371, 0.5359, 0.3594], ["O", 0.3867, 0.7099, 0.7448], ["O", 0.2058, 0.3076, 0.629], ["O", 0.0284, 0.7818, 0.6803], ["Zr", 0.6193, 0.6912, 0.2869], ["O", 0.3998, 0.7329, 0.387], ["O", 0.5953, 0.623, 0.7722], ["O", 0.3385, 0.2352, 0.4645], ["O", 0.7037, 0.0408, 0.7653], ["O", 0.988, 0.9746, 0.3912], ["O", 0.1185, 0.9189, 0.2924], ["O", 0.8085, 0.4298, 0.64], ["O", 0.6604, 0.2175, 0.3966], ["O", 0.9348, 0.5693, 0.5163], ["O", 0.0352, 0.4521, 0.6089], ["O", 0.3586, 0.221, 0.2818], ["O", 0.0649, 0.3534, 0.2438], ["O", 0.8728, 0.7449, 0.7776], ["Si", 0.1615, 0.1691, 0.8081], ["Zr", 0.8641, 0.7825, 0.4314], ["Zr", 0.063, 0.9346, 0.6346], ["O", 0.6607, 0.2801, 0.716], ["O", 0.1622, 0.0223, 0.814], ["Zr", 0.0965, 0.429, 0.4231], ["O", 0.202, 0.4391, 0.4992], ["O", 0.4784, 0.878, 0.4692], ["O", 0.9489, 0.2596, 0.3687], ["O", 0.7271, 0.5535, 0.7051], ["Zr", 0.7075, 0.8395, 0.6248], ["Zr", 0.2916, 0.1305, 0.5373], ["H", 0.1282, 0.4331, 0.2239], ["H", 0.0556, 0.2006, 0.2561], ["H", 0.5736, 0.6905, 0.192], ["H", 0.2635, 0.188, 0.2688], ["H", 0.9996, 0.3518, 0.9262], ["H", 0.9084, 0.8261, 0.9213], ["H", 0.2249, 0.3383, 0.863], ["H", 0.3771, 0.0895, 0.8221]]}, "structure_after_r2scan": {"lattice_angstrom": [[10.97, 0.0, 0.0], [-5.485, 9.5, 0.0], [0.0, 0.0, 26.621]], "sites_fractional": [["W", 0.1727, 0.7158, 0.0668], ["S", 0.8388, 0.3816, 0.0075], ["S", 0.8389, 0.3821, 0.1256], ["W", 0.3387, 0.0488, 0.0664], ["S", 0.0066, 0.7154, 0.0076], ["S", 0.0052, 0.7151, 0.1255], ["W", 0.1724, 0.2153, 0.0664], ["S", 0.8394, 0.8817, 0.0071], ["S", 0.838, 0.8812, 0.1251], ["W", 0.3382, 0.5477, 0.0662], ["S", 0.0058, 0.2156, 0.0075], ["S", 0.0049, 0.2143, 0.1253], ["W", 0.5054, 0.8836, 0.0656], ["S", 0.1728, 0.5497, 0.0081], ["S", 0.1723, 0.5483, 0.1257], ["W", 0.5058, 0.382, 0.066], ["S", 0.1722, 0.0486, 0.0074], ["S", 0.1721, 0.0487, 0.1255], ["W", 0.6725, 0.7146, 0.0657], ["S", 0.3385, 0.3816, 0.0072], ["S", 0.3394, 0.3819, 0.1254], ["W", 0.8385, 0.0482, 0.0661], ["S", 0.5049, 0.715, 0.007], ["S", 0.5048, 0.717, 0.1233], ["W", 0.6724, 0.2155, 0.0664], ["S", 0.3377, 0.8821, 0.0072], ["S", 0.3397, 0.8829, 0.1254], ["W", 0.8391, 0.5483, 0.0661], ["S", 0.5056, 0.2149, 0.0073], ["S", 0.5056, 0.2157, 0.1253], ["W", 0.0057, 0.8819, 0.0664], ["S", 0.6727, 0.548, 0.0068], ["S", 0.673, 0.548, 0.1245], ["W", 0.0055, 0.3821, 0.0666], ["S", 0.6727, 0.0498, 0.007], ["S", 0.6721, 0.0483, 0.1252], ["Zr", 0.6371, 0.9998, 0.3048], ["Zr", 0.3796, 0.4317, 0.4779], ["Zr", 0.3861, 0.5225, 0.7671], ["Zr", 0.559, 0.9985, 0.536], ["O", 0.1366, 0.6241, 0.2695], ["O", 0.9023, 0.9124, 0.5926], ["O", 0.9576, 0.3721, 0.7956], ["O", 0.8708, 0.4794, 0.3196], ["Zr", 0.8327, 0.2294, 0.6243], ["Si", 0.0067, 0.3934, 0.7379], ["Si", 0.6785, 0.3912, 0.6751], ["O", 0.7864, 0.1825, 0.2812], ["O", 0.2865, 0.273, 0.7693], ["Zr", 0.9499, 0.9396, 0.3124], ["O", 0.6635, 0.335, 0.4919], ["O", 0.2233, 0.7951, 0.3494], ["O", 0.9926, 0.1874, 0.4561], ["Zr", 0.0099, 0.6007, 0.6448], ["Zr", 0.4401, 0.4403, 0.6225], ["O", 0.7715, 0.0297, 0.6578], ["O", 0.5308, 0.3713, 0.3921], ["O", 0.5322, 0.6189, 0.469], ["O", 0.1738, 0.2195, 0.862], ["Zr", 0.1398, 0.3677, 0.5698], ["O", 0.6896, 0.6987, 0.38], ["O", 0.9431, 0.188, 0.5697], ["O", 0.1613, 0.8311, 0.4908], ["O", 0.4974, 0.7886, 0.2823], ["O", 0.492, 0.7833, 0.6498], ["O", 0.7791, 0.9008, 0.4564], ["Zr", 0.1725, 0.264, 0.7025], ["O", 0.0216, 0.1278, 0.7746], ["O", 0.9065, 0.7839, 0.5039], ["O", 0.2481, 0.0485, 0.6042], ["O", 0.9459, 0.2514, 0.7011], ["Zr", 0.2871, 0.8106, 0.4327], ["O", 0.2609, 0.3688, 0.4101], ["Zr", 0.3903, 0.3592, 0.3375], ["O", 0.7411, 0.0951, 0.4953], ["O", 0.6107, 0.6233, 0.6132], ["O", 0.59, 0.4795, 0.3053], ["O", 0.109, 0.6839, 0.8357], ["O", 0.3635, 0.3388, 0.5499], ["O", 0.7628, 0.8046, 0.7036], ["Zr", 0.1376, 0.1421, 0.4281], ["O", 0.0527, 0.1219, 0.279], ["O", 0.3938, 0.5342, 0.313], ["O", 0.137, 0.4909, 0.3508], ["O", 0.4189, 0.9391, 0.7087], ["Zr", 0.3021, 0.6616, 0.3159], ["O", 0.4726, 0.0295, 0.3018], ["O", 0.2463, 0.1553, 0.3642], ["Zr", 0.8759, 0.009, 0.5211], ["O", 0.2827, 0.5049, 0.8321], ["O", 0.4406, 0.0842, 0.5086], ["O", 0.0971, 0.0648, 0.5063], ["O", 0.7854, 0.5493, 0.436], ["O", 0.5991, 0.6406, 0.2157], ["Si", 0.7383, 0.6676, 0.739], ["O", 0.9444, 0.8107, 0.8884], ["O", 0.5356, 0.3364, 0.6437], ["O", 0.9538, 0.714, 0.3761], ["O", 0.3309, 0.5602, 0.5908], ["O", 0.9971, 0.519, 0.7126], ["O", 0.4733, 0.1021, 0.81], ["O", 0.0261, 0.4181, 0.9089], ["Zr", 0.5679, 0.0891, 0.7512], ["Zr", 0.103, 0.5018, 0.8448], ["Zr", 0.5174, 0.2092, 0.4389], ["O", 0.0425, 0.7476, 0.5833], ["O", 0.3831, 0.8259, 0.5666], ["O", 0.3822, 0.4418, 0.6947], ["O", 0.761, 0.9002, 0.2896], ["Zr", 0.8527, 0.0215, 0.7255], ["Zr", 0.3055, 0.0163, 0.3306], ["O", 0.2495, 0.701, 0.654], ["Zr", 0.0302, 0.6991, 0.3072], ["O", 0.894, 0.3712, 0.448], ["O", 0.1704, 0.4307, 0.737], ["O", 0.0459, 0.0549, 0.6847], ["Zr", 0.573, 0.7846, 0.4247], ["O", 0.84, 0.7123, 0.294], ["O", 0.1505, 0.6126, 0.4415], ["Zr", 0.7951, 0.1448, 0.4213], ["O", 0.3591, 0.0177, 0.4062], ["Si", 0.8194, 0.4525, 0.4742], ["O", 0.6742, 0.8945, 0.5576], ["Si", 0.3851, 0.7835, 0.6957], ["O", 0.6538, 0.1394, 0.5924], ["Si", 0.0167, 0.7328, 0.5224], ["Si", 0.3603, 0.7127, 0.6069], ["O", 0.6716, 0.9692, 0.3773], ["Zr", 0.0265, 0.8049, 0.826], ["Zr", 0.9596, 0.3556, 0.3034], ["Zr", 0.7374, 0.5262, 0.3572], ["O", 0.3871, 0.6978, 0.743], ["O", 0.2043, 0.2948, 0.6274], ["O", 0.0306, 0.7703, 0.679], ["Zr", 0.6163, 0.6804, 0.2865], ["O", 0.3957, 0.7241, 0.3868], ["O", 0.5943, 0.6102, 0.7708], ["O", 0.3377, 0.2251, 0.4635], ["O", 0.703, 0.0263, 0.7647], ["O", 0.9855, 0.9662, 0.3902], ["O", 0.1161, 0.91, 0.2908], ["O", 0.8075, 0.421, 0.6366], ["O", 0.6603, 0.2049, 0.3968], ["O", 0.9325, 0.5607, 0.5151], ["O", 0.0352, 0.4392, 0.6078], ["O", 0.3574, 0.211, 0.2808], ["O", 0.0753, 0.3531, 0.2449], ["O", 0.8721, 0.7312, 0.7766], ["Si", 0.1617, 0.1552, 0.8061], ["Zr", 0.8608, 0.7727, 0.4296], ["Zr", 0.0631, 0.9236, 0.6339], ["O", 0.6677, 0.2669, 0.7116], ["O", 0.1644, 0.0086, 0.8107], ["Zr", 0.0952, 0.4211, 0.4229], ["O", 0.2033, 0.4318, 0.4979], ["O", 0.4778, 0.8699, 0.4678], ["O", 0.9492, 0.2494, 0.369], ["O", 0.7257, 0.5396, 0.7041], ["Zr", 0.7067, 0.828, 0.6231], ["Zr", 0.2899, 0.1189, 0.5355], ["H", 0.128, 0.4342, 0.2238], ["H", 0.0551, 0.1906, 0.255], ["H", 0.5631, 0.6866, 0.1941], ["H", 0.2629, 0.178, 0.2674], ["H", 0.0107, 0.3395, 0.9294], ["H", 0.9028, 0.8334, 0.9159], ["H", 0.2232, 0.3219, 0.8626], ["H", 0.378, 0.0784, 0.8181]]}, "definitions": "The barrier for holes is the channel's valence edge less the insulator's, and that for electrons is the insulator's conduction edge less the channel's. By our own rule, the glass's valence edge passes over one filled level for every 20 anions, which in oxides usually puts it 0.2 to 0.7 eV under the highest, and with nitrogen can put it further. Its conduction edge passes over up to as many empty levels that are spread over fewer than ten atoms.", "run_times": ["r²SCAN and HSE06 on the channel in our DFT code, 2 runs (3 to 12 atoms): 22 to 28 s each on 16 vCPUs (AMD EPYC, Intel Xeon).", "melt, quench and vibrations of the glass with PET-MAD, 6 runs (105 atoms): 1,976 to 2,163 s each on 4 vCPUs (AMD EPYC).", "r²SCAN relaxation of the glass in our DFT code, 6 runs (105 atoms): 172 to 545 s each on 16 vCPUs (AMD EPYC, Intel Xeon).", "levels of the glass in our DFT code, once with HSE06 and twice with dielectric-dependent PBE0, 6 runs (105 atoms): 219 to 463 s each on 16 vCPUs (AMD EPYC, Intel Xeon).", "melt and quench of the film with PET-MAD, 16 runs (132 atoms): 818 to 2,270 s each on 4 vCPUs (AMD EPYC, Intel Xeon).", "relaxation of the sheet on the film with PET-MAD and D3, 16 runs (168 atoms): 542 to 811 s each on 4 vCPUs (AMD EPYC).", "r²SCAN+rVV10 relaxation of the stack in our DFT code, 16 runs (168 atoms): 67 to 172 s each on 16 vCPUs (AMD EPYC, Intel Xeon)."]}